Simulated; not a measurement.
{"what": "The passage of one Ag atom through graphene with no defect.", "series": ["Metals through graphene with no defect (the metal changes)", "Ag through graphene with no defect, under biaxial tension (the strain changes)", "Ag through openings in graphene (the opening changes)", "Ag through sheets with no defect (the sheet changes)"], "method": "Plane-wave PAW DFT in our DFT code, with a smooth cutoff about 420 eV, Gaussian smearing of 0.05 eV, a dipole correction and a search for lower electronic states at each minimum and top. Structures, and every value that names no other method, are from r²SCAN+rVV10 on a shifted 2×2 k-mesh, at its own lattice constant. The values of HSE06+rVV10, rev-vdW-DF2, RPBE are single points at those structures, and not their own minima or saddles. HSE06's rVV10 has our DFT code's own fitted damping. RPBE has no dispersion. Each value under energies includes the change that r²SCAN+rVV10 gave on a shifted 4×4 k-mesh. The periodic cell is neutral, with one guest, and the sheet free-standing, with no substrate, metal film or field. Energies are static, with no zero-point or thermal terms, and with collinear spin and no spin–orbit coupling.", "search": "The learned potential PET-MAD-S 1.6 proposed the structures: it dropped the atom on up to ten spots of each face (or of one, where they're alike) and put it at 16 random places in the sheet, all within 2.3 Å of the cell's middle, and relaxed 8 ways through, of which 2 had their minima relaxed in DFT. The minima and tops given here were then relaxed in r²SCAN+rVV10, with every atom free and the cell fixed, the tops by a climbing elastic band. The atom was also dropped on any of the usual sites that those lacked in r²SCAN+rVV10 itself. The path is the lowest over all those hops, which may be joined through copies by symmetry. Hops that looked far lower than the highest weren't climbed. No path was tried on which the atom stays behind in place of one of the sheet's, so a lower route may exist.", "lab_check": "The barriers are unchecked, as we found no measured one for a metal's passage through a known opening. Against related measurements, mostly on supported sheets or bulk crystals, r²SCAN+rVV10 missed two of our marks. Taking a top under the free atom's energy plus 0.3 eV as passable, it gave 4 of 5 reported outcomes (3 of them inferred with DFT's help), but not the only one that was blocked, Au at bilayer silica. For K on graphene it gave a binding 46% (0.46 eV) stronger, and a height just over 7% lower, than those on graphite, against marks of 25% and 7%. It met our marks on 6 bond lengths in graphene's holes (1.2% off on average; 4 are EXAFS fits of N-doped carbon powders) and on adatoms' sites and magnetism (5 of 6 right, but not Co's site).", "known_errors": "The search can miss a lower path or minimum. A second one, with other random starts and twice the effort, moved 5 of 58 random cases' barriers by over 0.1 eV: one down by 0.4 eV (53%), and four up by 8 to 14%. Another learned potential led DFT to a barrier over 0.1 eV lower in 2 of 27 (by 4 to 5%), and to such a deeper minimum in 1 of 28 (by 7% of its binding). Cells about twice as large moved 10 barriers by 0.05 eV on average (1.5% of their mean, but 45% of the smallest), and their binding energies by up to 7%, though the cases that depend most on the k-mesh weren't among them. In 4 cases VASP, on the same structures, differed by up to 0.02 eV in the barrier (at most 8%) and up to 0.13 eV in the binding energy (29% of that one).", "definitions": "A minimum counts if the guest has pulled none of the sheet's atoms from its place, or else only where no other was found. A landing is the lowest such one that an atom dropped from that side relaxed into, which can lie within the sheet, or at which the proposed paths stopped at over 0.5 Å from the middle on that side, if the way from there has the same top. A barrier is the path's top over that landing, so it leaves out the energy to get away again afterwards. The binding energy is the free atom's and the empty sheet's, less that of the deepest minimum that counts, which needn't lie on the path. A height is over the sheet's middle plane, as that lies about the atom. The solid metal is fcc Ag.", "empty_sheet": {"cell": "C72", "unstrained_lattice_constant_A": 2.455, "faces_are_alike": true, "widest_straight_channel_radius_to_the_nuclei_A": 1.42, "buckling_A": 0.02, "cell_moment_muB": {"r²SCAN+rVV10": 0.0, "HSE06+rVV10": 0.0, "rev-vdW-DF2": 0.0, "RPBE": 0.0}, "work_function_of_the_upper_face_eV": 4.26}, "free_atom_moment_muB": {"r²SCAN+rVV10": 1.0, "HSE06+rVV10": 1.0, "rev-vdW-DF2": 1.0, "RPBE": 1.0}, "energies": {"barrier_from_above_eV": {"r²SCAN+rVV10": 11.24, "HSE06+rVV10": 12.07, "rev-vdW-DF2": 10.77, "RPBE": 10.78}, "binding_energy_eV": {"r²SCAN+rVV10": 0.28, "HSE06+rVV10": 0.18, "rev-vdW-DF2": 0.16, "RPBE": -0.24}, "top_over_the_free_atom_eV": {"r²SCAN+rVV10": 10.97, "HSE06+rVV10": 11.89, "rev-vdW-DF2": 10.6, "RPBE": 11.02}, "deepest_minimum_over_the_solid_metal_eV": {"r²SCAN+rVV10": 2.89}, "top_over_the_solid_metal_eV": {"r²SCAN+rVV10": 14.13}}, "agreement": {"barrier_from_above": "The 4 functionals span 1.30 eV (12% of r²SCAN+rVV10's value), and agree on the sign.", "binding_energy": "The 4 functionals span 0.52 eV (186% of r²SCAN+rVV10's value), and differ in sign.", "top_over_the_free_atom": "The 4 functionals span 1.29 eV (12% of r²SCAN+rVV10's value), and agree on the sign."}, "rates": {"about": "log₁₀ of the passages a second of an atom at the upper landing, by Arrhenius's law with an assumed, and not calculated, attempt frequency of 10¹³ per second. It leaves out getting away on the far side, and the atom's leaving by easier ways.", "at_100_C": {"r²SCAN+rVV10": -138.8, "HSE06+rVV10": -150.0, "rev-vdW-DF2": -132.5, "RPBE": -132.6, "spread_in_decades": 17.6}, "at_400_C": {"r²SCAN+rVV10": -71.2, "HSE06+rVV10": -77.4, "rev-vdW-DF2": -67.6, "RPBE": -67.7, "spread_in_decades": 9.7}}, "landing_from_above": {"height_A": 2.76, "nearest_neighbours_A": {"C": [2.75]}, "guest_hirshfeld_moment_muB": 0.86, "guest_bader_charge_e": 0.01, "largest_move_of_a_sheet_atom_A": 0.02, "cell_moment_muB": {"r²SCAN+rVV10": 1.0, "HSE06+rVV10": 1.0, "rev-vdW-DF2": 1.0, "RPBE": 1.0}, "work_function_of_the_upper_face_eV": 4.35}, "top_of_the_path": {"height_A": -0.71, "nearest_neighbours_A": {"C": [2.02, 2.02, 2.07, 2.07]}, "guest_hirshfeld_moment_muB": 0.07, "guest_bader_charge_e": 0.59, "sheet_bonds_opened": ["C–C from 1.42 to 3.39 Å", "C–C from 1.42 to 3.40 Å"], "largest_move_of_a_sheet_atom_A": 2.42, "cell_moment_muB": {"r²SCAN+rVV10": 1.0, "HSE06+rVV10": 1.0, "rev-vdW-DF2": 1.0, "RPBE": 1.0}, "work_function_of_the_upper_face_eV": 4.51, "energy_of_bending_the_sheet_alone_eV": 13.89}, "path": {"about": "From above to below, in r²SCAN+rVV10, without the finer mesh. Energies count from the landing from above, and the images' include the smearing's entropy.", "steps": [{"minimum_eV": 0.0, "height_A": 2.76, "nearest_neighbours_A": {"C": [2.75]}}, {"hop": "climbed", "top_eV": 11.27, "images_height_A": [2.76, 2.46, 1.92, 0.93, -0.71, -1.86, -2.44, -2.78, -2.76], "images_eV": [0.0, 0.45, 8.2, 9.88, 11.27, 10.13, 1.26, 0.03, 0.0], "images_cell_moment_muB": [1.0, 1.0, 1.0, 1.0, 1.0, 1.0, 1.0, 1.0, 1.0]}, {"minimum_eV": 0.0, "height_A": -2.76, "nearest_neighbours_A": {"C": [2.75]}}], "higher_paths_tops_eV": [12.6]}, "structures": {"about": "Cartesian positions in Å, from r²SCAN+rVV10, of the guest and of 24 of the sheet's atoms about its way.", "cell": [[14.728, 0.0, 0.0], [-7.364, 12.755, 0.0], [0.0, 0.0, 14.0]], "empty": ["C 0.00 1.42 0.00", "C 1.23 0.71 0.01", "C -1.23 3.54 0.00", "C 0.00 2.83 0.00", "C 2.45 -2.83 0.00", "C 1.23 -0.71 0.01", "C 2.45 -1.42 0.01", "C 2.45 1.42 0.01", "C 3.68 0.71 0.01", "C 1.23 3.54 0.00", "C 2.45 2.83 0.01", "C 3.68 -0.71 0.01", "C -3.68 0.71 0.00", "C -2.45 -2.83 0.00", "C -1.23 -3.54 0.00", "C -3.68 -0.71 0.00", "C -2.45 -1.42 0.00", "C -2.45 1.42 0.00", "C -1.23 0.71 0.00", "C -2.45 2.83 -0.01", "C 0.00 -2.83 0.01", "C 1.23 -3.54 0.00", "C -1.23 -0.71 0.00", "C 0.00 -1.42 0.01"], "landing_from_above": ["Ag -1.23 -0.69 2.76", "C 0.00 1.42 0.00", "C 1.23 0.71 0.01", "C -1.23 3.54 0.00", "C 0.00 2.84 0.01", "C 2.46 -2.83 -0.01", "C 1.23 -0.71 0.00", "C 2.46 -1.42 0.00", "C 2.46 1.42 0.01", "C 3.68 0.71 0.00", "C 1.23 3.54 0.01", "C 2.45 2.83 0.02", "C 3.68 -0.71 0.00", "C -3.68 0.71 -0.01", "C -2.46 -2.84 0.00", "C -1.23 -3.54 0.01", "C -3.68 -0.71 -0.01", "C -2.46 -1.42 0.00", "C -2.46 1.42 -0.01", "C -1.23 0.71 0.00", "C -2.46 2.84 -0.01", "C 0.00 -2.84 0.00", "C 1.23 -3.54 0.00", "C -1.23 -0.71 0.01", "C 0.00 -1.42 0.00"], "top_of_the_path": ["Ag -0.55 0.00 -1.21", "C 0.21 1.39 0.05", "C 1.37 0.72 0.44", "C -1.21 3.46 -0.37", "C 0.06 2.77 -0.10", "C 2.51 -2.85 0.38", "C 1.37 -0.72 0.44", "C 2.56 -1.44 0.57", "C 2.56 1.44 0.57", "C 3.77 0.72 0.65", "C 1.27 3.52 0.13", "C 2.51 2.85 0.38", "C 3.77 -0.72 0.65", "C -3.83 0.71 -0.55", "C -2.47 -2.82 -0.64", "C -1.21 -3.46 -0.37", "C -3.83 -0.71 -0.55", "C -2.75 -1.45 -1.15", "C -2.75 1.45 -1.15", "C -2.24 0.67 -2.19", "C -2.48 2.82 -0.64", "C 0.06 -2.77 -0.10", "C 1.27 -3.52 0.13", "C -2.24 -0.67 -2.20", "C 0.21 -1.39 0.05"]}, "run_times": ["relaxation with r²SCAN+rVV10 in our DFT code (2 atoms): 4 s on 8 vCPUs (AMD EPYC).", "starting structures, relaxed by the learned potential PET-MAD-S 1.6 (72 atoms): 62 s on 4 vCPUs (AMD EPYC).", "r²SCAN+rVV10 relaxations in our DFT code, with searches for lower electronic states, 8 runs (72 to 73 atoms): 69 to 221 s each on 16 vCPUs (AMD EPYC).", "a search for resting places and paths, by the learned potential PET-MAD-S 1.6 (73 atoms): 719 s on 8 vCPUs (AMD EPYC).", "r²SCAN+rVV10 climbing elastic band in our DFT code, with a search for lower electronic states at its top, 2 runs (73 atoms): 1,120 to 1,188 s each on 16 vCPUs (AMD EPYC).", "single points in our DFT code, with searches for lower electronic states, by r²SCAN+rVV10, rev-vdW-DF2, RPBE, 4 runs (1 to 73 atoms): 34 to 547 s each on 16 vCPUs (AMD EPYC).", "HSE06+rVV10 single point in our DFT code, started from r²SCAN+rVV10's, with searches for lower electronic states, 4 runs (1 to 73 atoms): 17 to 36 s each on one H200.", "single points in our DFT code, with searches for lower electronic states, by r²SCAN+rVV10 (72 atoms): 177 s on 16 vCPUs (AMD EPYC).", "r²SCAN+rVV10 relaxation of the solid metal in our DFT code (1 atoms): 7 s on 8 vCPUs (AMD EPYC)."]}